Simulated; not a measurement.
{"formula": "Ru2TiSn", "space_group": "Fm-3m", "property": "relaxed structure and ground state", "method": {"name": "rev-vdW-DF2", "program": "VASP 6.6.1", "in_general": "The crystal is relaxed with density functional theory in VASP, a plane-wave PAW code, using rev-vdW-DF2, a nonlocal van der Waals functional, with spin. DFT starts from a learned potential's guess (PET-MAD or PET-OMat) where that lies near the starting structure, and from the starting structure too where the guess goes far. A few collinear magnetic orders are tried wherever a moment survives, and the relaxation keeps the starting symmetry unless such an order lowers it. All this is at 0 K, for perfectly ordered crystals, without zero-point energy, spin–orbit coupling or a Hubbard U. VASP gives the energies, forces and stresses, and our own optimiser moves the atoms and the cell, with the stress corrected for the finite cutoff."}, "structure": {"cell": {"a": 6.259}, "sites": [["Ru", "8c", 0.25, 0.25, 0.25], ["Ti", "4a", 0, 0, 0], ["Sn", "4b", 0.5, 0.5, 0.5]], "relaxed_in": "rev-vdW-DF2", "starting_structure": "a calculated one from the Materials Cloud three-dimensional crystals database, as copied in the data set Massive Atomic Diversity", "before_relaxation": {"space_group": "Fm-3m", "cell": {"a": 6.216}, "sites": [["Ru", "8c", 0.25, 0.25, 0.25], ["Ti", "4a", 0, 0, 0], ["Sn", "4b", 0.5, 0.5, 0.5]]}}, "values": {"volume_Å3_per_atom": 15.32, "density_g_per_cm3": 9.99, "formation_energy_eV_per_atom": -0.563, "band_gap_eV": 0.0, "magnetic_order": "none"}, "notes_on_the_results": {"notes": ["Relaxed Ru₂TiSn: space group Fm-3m, 4 atoms in the primitive cell, 15.32 Å³ per atom, 9.99 g/cm³", "Neighbours: Ru has 4 Ti at 2.71 Å, 4 Sn at 2.71 Å and 6 Ru at 3.13 Å. Ti has 8 Ru at 2.71 Å and 6 Sn at 3.13 Å. Sn has 8 Ru at 2.71 Å and 6 Ti at 3.13 Å.", "Formation energy: −0.563 eV per atom, from hcp Ru (space group P6_3/mmc), ω-Ti (space group P6/mmm; rev-vdW-DF2 puts this form 11 meV per atom lower than hcp Ti) and grey Sn (space group Fd-3m).", "Magnetism: no moments. No lower state came from starting with parallel spins.", "Band gap (rev-vdW-DF2): none, as the valence and conduction bands overlap, by at least 0.05 eV. The density of states at the Fermi level, averaged over about 0.1 eV, is 0.04 per eV per atom."]}, "run_times": {"this_calculation": ["VASP, rev-vdW-DF2 single point, 3 runs (4 atoms, light settings): from 26 s (4×4×4 k-mesh, spin-polarised) to 32 s (7×7×7 k-mesh, spin-polarised) on 16 vCPUs, summing to 87 s.", "The learned potential PET-OMat, finite-difference Hessian to precondition DFT's relaxation, 2 runs (4 atoms): 7 to 8 s each on 4 vCPUs (Intel Xeon).", "VASP, rev-vdW-DF2 relaxation, 2 runs (4 atoms, 3 steps): 53 s (7×7×7 k-mesh) and 1.7 min (12×12×12 k-mesh) on 16 vCPUs (AMD EPYC).", "VASP, rev-vdW-DF2 single point with band energies (4 atoms, 9×9×9 k-mesh, bands at 311 k-points): 92 s on 16 vCPUs (Intel Xeon).", "Together these used 90 vCPU-minutes."]}}